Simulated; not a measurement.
{"formula": "Pt2SnS6", "space_group": "C2/m", "property": "lattice thermal conductivity", "of": {"temperature_K": 600}, "method": {"name": "the phonons' Boltzmann equation with three-phonon, four-phonon and isotope scattering, and wave-like tunnelling between branches, on forces from r²SCAN+rVV10", "program": "The DFT code, phono3py 4.13 and FourPhonon 1.3, with our own scripts for the force constants", "known_error": "In our test of r²SCAN+rVV10 near 300 K on 14 crystals of layers or chains, and none of molecules, it was typically a factor of 1.4 from the measured value, and mostly too high."}, "notes": ["The conductivity is a mean over directions, for the perfect lattice as it is at 0 K, whether or not that survives to this temperature.", "The force constants were fitted to the forces in 158 randomly displaced supercells, with Born charges found by perturbation theory with r²SCAN.", "Across weak bonds the value is the least sure: in three layered crystals, other random supercells moved it by 11 to 24%, and the ratio of the best direction to the worst by up to 37%.", "The strongest bonds set the cubic forces' share, which says little of a loosely held atom.", "The carriers' medians are weighted by the heat that each mode carries, and that of the free path needn't be the product of the other two. These medians follow whichever modes still carry the heat, so more scattering can raise them.", "The carriers' speed along a direction is only its part that way, and the figures that name no direction are of the mean.", "Branches are counted from the lowest at each wavevector.", "The phonons' mesh has 1,190 wavevectors, and a listed mode's share of the heat is that of all its equivalent wavevectors together. The modes nearest Γ also stand for the longer waves that the mesh misses, so their shares, and those of the lowest frequencies, depend on the mesh.", "Tunnelling between branches is in the conductivity, and is left out of the shares of the heat and of the medians.", "The grains' walls are taken to scatter every phonon. The values by axis within one grain include tunnelling.", "The crystal is taken as perfectly ordered, and any mixing of its elements on one kind of site, as in a solid solution, would usually lower the conductivity, and greatly if their masses differ widely.", "An element's sites are numbered in the order in which the structure lists them.", "Wavevectors q are in the reciprocal axes of the conventional cell.", "The values leave out spin–orbit coupling.", "The remaining notes are on the crystal's structure and ground state.", "The gap in r²SCAN+rVV10 is typically 20 to 30% too narrow, by our tests."], "structure": {"cell": {"a": 11.417, "b": 3.579, "c": 9.937, "beta": 113.78}, "sites": [["Pt", "4i", 0.3312, 0, 0.6641], ["Sn", "2a", 0, 0, 0], ["S", "4i", 0.0165, 0, 0.2647], ["S", "4i", 0.3206, 0, 0.42], ["S", "4i", 0.3257, 0, 0.9016]], "relaxed_in": "r²SCAN+rVV10", "starting_structure": "a calculated one from the Alexandria database"}, "values": {"conductivity_W_per_m_K": 15, "conductivity_by_axis_W_per_m_K": {"a": 1.6, "b": 26, "c": 13}, "principal_conductivities_W_per_m_K": [1.1, 19, 26], "isotopically_pure_conductivity_W_per_m_K": 16, "conductivity_in_100_nm_grains_W_per_m_K": 8.8, "conductivity_by_axis_within_one_100_nm_grain_W_per_m_K": {"a": 0.93, "b": 15, "c": 7.6}, "frequency_below_which_heat_is_carried_in_100_nm_grains_cm-1": {"50%": 84, "90%": 138}, "percent_of_heat_by_the_lowest_three_branches_in_100_nm_grains": 47, "lattice_thermal_diffusivity_mm2_per_s": 8.0, "isochoric_heat_capacity_MJ_per_m3_K": 1.94, "heat_carriers": {"median_free_path_nm": 64, "median_speed_km_per_s": 3.0, "median_lifetime_ps": 19, "percent_of_heat_capacity_that_carries_half_the_heat": 2.4}, "heat_carriers_along_the_best_direction": {"median_speed_km_per_s": 2.8, "median_lifetime_ps": 19, "percent_of_heat_capacity_that_carries_half_the_heat": 1.6}, "heat_carriers_along_the_worst_direction": {"median_speed_km_per_s": 1.1, "median_lifetime_ps": 39, "percent_of_heat_capacity_that_carries_half_the_heat": 0.21}, "frequency_below_which_heat_is_carried_cm-1": {"50%": 66, "90%": 127}, "percent_of_heat_by_frequency_cm-1": {"0 to 20": 5, "20 to 40": 22, "40 to 60": 17, "60 to 80": 15, "80 to 100": 15, "100 to 120": 13, "120 to 140": 7, "140 to 160": 3, "over 160": 3}, "percent_of_heat_by_branch": {"1": 8, "2": 20, "3": 30, "4": 14, "5": 11, "6": 8, "7 to 27": 10}, "modes_that_carry_the_most_heat": [{"branch": 3, "at": "q = (0, 1/17, 0)", "equivalent_wavevectors": 2, "frequency_cm-1": 29, "speed_km_per_s": 5.2, "lifetime_ps": 150, "percent_of_heat": 2.0}, {"branch": 3, "at": "q = (1/5, 1/17, −1/7)", "equivalent_wavevectors": 4, "frequency_cm-1": 32, "speed_km_per_s": 4.9, "lifetime_ps": 90, "percent_of_heat": 1.9}, {"branch": 3, "at": "q = (0, 0, 1/7)", "equivalent_wavevectors": 2, "frequency_cm-1": 27, "speed_km_per_s": 5.2, "lifetime_ps": 130, "percent_of_heat": 1.5}, {"branch": 3, "at": "q = (1/5, 0, 0)", "equivalent_wavevectors": 2, "frequency_cm-1": 20, "speed_km_per_s": 4.7, "lifetime_ps": 120, "percent_of_heat": 1.4}, {"branch": 3, "at": "q = (0, 1/17, 1/7)", "equivalent_wavevectors": 4, "frequency_cm-1": 39, "speed_km_per_s": 5.0, "lifetime_ps": 62, "percent_of_heat": 1.3}, {"branch": 3, "at": "q = (1/5, 1/17, 0)", "equivalent_wavevectors": 4, "frequency_cm-1": 34, "speed_km_per_s": 4.9, "lifetime_ps": 62, "percent_of_heat": 1.3}, {"branch": 2, "at": "q = (1/5, 1/17, 0)", "equivalent_wavevectors": 4, "frequency_cm-1": 22, "speed_km_per_s": 3.0, "lifetime_ps": 110, "percent_of_heat": 0.9}, {"branch": 2, "at": "q = (0, 0, 1/7)", "equivalent_wavevectors": 2, "frequency_cm-1": 16, "speed_km_per_s": 3.0, "lifetime_ps": 210, "percent_of_heat": 0.9}], "heat_capacity_weighted_anharmonic_linewidth_percent_of_frequency": 1.3, "cubic_forces_at_classical_thermal_displacements_percent_of_harmonic": 20, "four_phonon_percent_of_heat_carrying_phonons_scattering": 10, "tunnelling_percent_of_conductivity": 1}, "ground_state": {"method": "r²SCAN+rVV10", "program": "dft", "energy_above_hull_meV_per_atom": 0, "magnetic_order": "none"}, "notes_on_the_results": {"notes": ["The direction of the lowest principal value lies 10° from a.", "The conductivity would be 14% higher without four-phonon scattering, and 10% lower in the relaxation-time approximation.", "Our own correction for the longest sound waves, which phono3py's mesh samples poorly, gives 7% of the conductivity.", "By the fitted force constants, the lowest optical mode at Γ is 80 cm⁻¹, moving the atoms mostly along a, with 56% of its kinetic energy on Sn, 26% on S (15% on S3) and 19% on Pt; and the lowest mode of the waves that double the cell, at q = (1, 0, 1/2), is 24 cm⁻¹, moving the atoms mostly along b, with 55% of its kinetic energy on Pt, 27% on S and 18% on Sn. Under 40 cm⁻¹ the fit can be off by tens of cm⁻¹, and can hide a weak instability. A mode can be low because its atoms are heavy, so these shares needn't show which atom is held most loosely.", "A separate calculation of its harmonic spectrum, by frozen waves, found no imaginary mode at its own wavevectors."]}, "run_times": {"this_property": ["Drawing of randomly displaced supercells: 2 s on 4 vCPUs (AMD EPYC).", "r²SCAN+rVV10 single point, 126 runs: from 6 s (45 atoms, 2×2×2 k-mesh) to 23 s (36 atoms, 12 k-points) on 16 vCPUs (AMD EPYC), summing to 22 min.", "r²SCAN+rVV10 single point, 36 runs (27 atoms): from 13 s to 20 s (both of those: 12 k-points) on 4 vCPUs (AMD EPYC), summing to 9.7 min.", "r²SCAN DFPT permittivity and Born charges with their ground state (9 atoms, 120 k-points, further k-points of its own for the field's response): 32 s on 16 vCPUs (AMD EPYC).", "phono3py and FourPhonon, phonon Boltzmann transport with three-phonon scattering and randomly sampled four-phonon processes, after a fit of force constants to given forces (9 atoms, 1,190 three-phonon q-points): 7.0 min on 16 vCPUs (AMD EPYC).", "Together these used 8.4 vCPU-hours."]}}